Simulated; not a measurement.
{"formula": "Ba3CoSb2O9", "space_group": "P-3m1", "property": "magnetic ordering temperature, exchange couplings and magnons", "method": {"name": "r²SCAN+U (U = 2.3 eV on Co) fit to collinear orders' energies, with a classical Monte Carlo", "program": "The DFT code and UppASD 6.0.2", "known_error": "On oxides and fluorides with a U it was mostly too low, and came within a quarter of the measured ordering temperature for 7 of 9 in our first test but only 1 of 11 in a second, where it gave 0.1 to 2 times the measured one, and it was far too high for a ferromagnetic iodide."}, "notes": ["These values belong to the calculated collinear order, which may well not be the real one, and another order would have others.", "The couplings are from the energies of collinear orders, with the relaxed crystal held. 6 runs were made, in cells of up to 30 atoms. The k-meshes have 45 to 50 points.", "They are fitted to E = −Σ J e·e over pairs of unit vectors, so a positive J favours parallel spins. There are 3 couplings, out to 9.2 Å, which take in those of longer bonds. They have as many terms as there are energies, so nothing tests the fit.", "The model leaves out anisotropy, which can hold a collinear order against a small gain.", "The Curie–Weiss temperature is much rougher than an ordering temperature, and can have the wrong sign where couplings compete.", "A coupling's neighbours are the number of such pairs that an atom of its first site has, on average.", "With the same couplings, quantum spins S would have mean-field and Curie–Weiss temperatures (S + 1)/S times as large as these classical ones.", "With a U the couplings and magnons may still be too strong. Classical spins order too low, which can hide that in the temperature.", "The values leave out spin–orbit coupling.", "The remaining notes are on the crystal's structure and ground state.", "In our tests on oxides, the gap in r²SCAN with a U missed measured ones by 0.5 eV on average, and was about as often too wide as too narrow.", "r²SCAN+U can choose the wrong magnetic order, or give one to a crystal that really has none."], "caution": "Some of these results are doubtful; see the notes after them.", "structure": {"cell": {"a": 5.777, "c": 7.121}, "sites": [["Ba", "1a", 0, 0, 0], ["Ba", "2d", "1/3", "2/3", 0.3447], ["Co", "1b", 0, 0, 0.5], ["Sb", "2d", "1/3", "2/3", 0.8283], ["O", "3e", 0.5, 0, 0], ["O", "6i", 0.1708, 0.8292, 0.6779]], "relaxed_in": "r²SCAN+U (U = 2.3 eV on Co)", "starting_structure": "a calculated one from the Alexandria database"}, "values": {"neel_temperature_K": null, "mean_field_temperature_K": null, "curie_weiss_temperature_K": -63, "model_keeps_the_order": false, "magnon_bandwidth_meV": null, "mean_spins_with_what_they_induce_μB": {"Co": 3.0}, "chief_couplings": [{"pair": "Co–Co", "distance_Å": 5.78, "neighbours": 6, "spins": "67% opposed", "J_meV": -2.47}, {"pair": "Co–Co", "distance_Å": 7.12, "neighbours": 2, "spins": "opposed", "J_meV": -0.34}, {"pair": "Co–Co", "distance_Å": 9.17, "neighbours": 12, "spins": "33% opposed", "J_meV": -0.06}]}, "ground_state": {"method": "r²SCAN+U", "program": "dft", "energy_above_hull_meV_per_atom": 0, "magnetic_order": "antiferromagnetic"}, "notes_on_the_results": {"notes": ["All of one atom's couplings add up to: Co +5.38 meV. In such a sum each counts as positive where it favours this order. In the model, parallel spins lie 11 meV per spin above this order, with the structure held.", "Cooled in UppASD, the model ends in a spiral or canted state, 1.2 meV per spin below this order. That gain is 30.4% of the cooled state's energy. In that state the Co–Co pairs at 5.78 Å that are parallel in this order have a mean cosine of −0.50, and the Co–Co pairs at 5.78 Å that are opposed in this order have a mean cosine of −0.50.", "In a classical Monte Carlo (UppASD) the cooled state orders at 12 K, against 30 K in mean field. Since that state isn't the collinear order that was calculated, neither of its temperatures is given as a value."]}, "run_times": {"this_property": ["r²SCAN+U single point, 6 runs (30 atoms, spin-polarised): from 12 s (50 k-points) to 20 s (48 k-points) on 16 vCPUs (AMD EPYC), summing to 97 s.", "UppASD, classical Heisenberg Monte Carlo temperature scan with the model's ground state (2 spins and 20 couplings per cell, supercells of some thousands of spins): 29 s on 16 vCPUs (Intel Xeon).", "Together these used 34 vCPU-minutes."]}}